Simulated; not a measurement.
{"formula": "Zr2Rh2Sn", "space_group": "P4/mbm", "property": "Bader charges", "method": {"name": "r²SCAN, with Bader's analysis of the density", "program": "our DFT code", "known_error": "In our tests on over 100 crystals, our DFT code's and VASP's mean charges of an element differed by 0.01 e in the median, and by about 0.3 e at most, in perchlorates, where our DFT code's match a calculation with all the electrons."}, "notes": ["A Bader charge is not an oxidation state: in a salt it's usually smaller, and in an alloy it also counts how the atoms share the space.", "Our own script averages the atoms' charges, and gives any maximum of the density on a bond between two like atoms of a non-metal or metalloid to those atoms.", "Electrons between the atoms, as in an electride, count as an atom's unless the density has a maximum there.", "The values leave out spin–orbit coupling."], "structure": {"cell": {"a": 7.537, "c": 3.284}, "sites": [["Zr", "4g", 0.1681, 0.6681, 0], ["Rh", "4h", 0.3694, 0.8694, 0.5], ["Sn", "2b", 0, 0, 0.5]], "relaxed_in": "r²SCAN", "starting_structure": "a calculated one from the Alexandria database"}, "values": {"mean_charges_e": {"Zr": 1.63, "Rh": -1.45, "Sn": -0.36}, "mean_basin_volumes_Å3": {"Zr": 13.6, "Rh": 21.1, "Sn": 23.8}}, "ground_state": {"method": "r²SCAN", "program": "our DFT code", "energy_above_hull_meV_per_atom": 30, "magnetic_order": "none"}, "run_times": {"this_property": ["Our DFT code, r²SCAN single point with Bader charges (10 atoms, 500 k-points): 29 s on 4 vCPUs (AMD EPYC)."]}}